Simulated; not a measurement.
{"formula": "Ba2CaRuO6", "space_group": "Fm-3m", "property": "band gap", "method": {"name": "HSE06, without phonons or spin–orbit coupling", "program": "The DFT code, with its own PAW data", "known_error": "In our one test on a magnet of a 4d or 5d metal HSE06's gap was about 2 eV wider than the measured one, and in 44 magnetic insulators of 3d metals it missed by 0.7 eV on average."}, "notes": ["The remaining notes are on the crystal's structure and ground state.", "Without a U, r²SCAN can turn an insulating oxide or halide with moments into a metal.", "r²SCAN can give a metal moments that are too large, or that the real one lacks, and can choose the wrong order."], "caution": "Some of these results are doubtful; see the notes after them.", "values": {"band_gap_eV": 0.96, "gap_type": null, "least_direct_gap_eV": null}, "structure": {"cell": {"a": 8.343}, "sites": [["Ba", "8c", 0.25, 0.25, 0.25], ["Ca", "4a", 0, 0, 0], ["Ru", "4b", 0.5, 0.5, 0.5], ["O", "24e", 0.2707, 0, 0]], "relaxed_in": "r²SCAN", "starting_structure": "a calculated one from the Open Quantum Materials Database"}, "ground_state": {"method": "r²SCAN", "program": "dft", "energy_above_hull_meV_per_atom": 0, "band_gap_eV": 0.0, "magnetic_order": "ferromagnetic"}, "notes_on_the_results": {"notes": ["By itself the majority spin has a gap of 0.96 eV, and the minority spin one of 1.79.", "The band edges were sought over the whole zone, but the least direct gap wasn't.", "HSE06's state is the lowest that the DFT code found in a search among other orbitals, spin states and valences, in the ground state's cell and magnetic order.", "It lies 27 meV per atom below the state that HSE06 reaches without a search, which has no gap.", "Its electrons have less symmetry than the structure, which wasn't relaxed in that state.", "A distortion would probably widen the gap.", "The search can miss a lower state, and doesn't try orders of the charges or orbitals that need a larger cell.", "The gap is from a k-mesh of 125 points, and changes by under 1% on one of 343.", "HSE06 can hold up moments and open a false gap in a compound of a 4d or 5d metal that is really a metal, as many ruthenates and molybdates are.", "The structure was relaxed as a metal's, since r²SCAN leaves it no gap.", "The remaining notes are on the crystal's structure and ground state.", "The Ru ions lie on a symmetry axis and, by a rough count from the net moment, may have their d level partly filled. Uniform strains that split it led to no clearly lower state, but no run started from a Jahn–Teller distortion that alternates from ion to ion. So r²SCAN could have missed a gap that needs such a distortion, or an order of the orbitals or charges.", "The ground state leaves out spin–orbit coupling, which is strong on Ru, and can change or remove the moments, and with them the order and any gap."]}, "run_times": {"this_property": ["HSE06 single point (10 atoms, 5×5×5 k-mesh, spin-polarised): 33 s on 16 vCPUs (Intel Xeon).", "HSE06 search for a lower state of the electrons (10 atoms, 5×5×5 k-mesh, spin-polarised): 17 min on 16 vCPUs (Intel Xeon).", "HSE06 single point with a search for the band edges (10 atoms, 5×5×5 k-mesh, spin-polarised): 51 s on 16 vCPUs (Intel Xeon).", "HSE06 single point with a search for the band edges, on a denser k-mesh (10 atoms, 7×7×7 k-mesh, spin-polarised): 86 s on 16 vCPUs (Intel Xeon).", "Together these used 5.2 vCPU-hours."]}}